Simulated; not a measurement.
{"formula": "NaI3O8", "space_group": "P-4", "property": "elastic stiffness", "method": {"name": "r²SCAN, from the stresses under strains of about 1% with the atoms relaxed, at 0 K", "program": "dft", "known_error": "In our tests of r²SCAN on semiconductors and insulators without moments, the bulk modulus was typically 6% from the measured one (167 crystals), and the shear modulus 4%, mostly too high (57)."}, "notes": ["The constants are the independent ones, in Voigt's notation, with x along a and y in the plane of a and b.", "The first three moduli are a polycrystal's, as Hill's means of Reuss's and Voigt's bounds, and they give the sound speeds and the Debye temperature. The hydrostatic bulk modulus is a single crystal's, in the limit of zero pressure. The minimum conductivity is Cahill's estimate of what vibrations alone would carry in the same solid fully disordered, at high temperature, and isn't the crystal's.", "An elastically stable crystal can still have unstable vibrations.", "The values leave out spin–orbit coupling.", "The remaining notes are on the crystal's structure and ground state.", "The gap in r²SCAN is typically 20 to 30% too narrow, by our tests."], "values": {"bulk_modulus_GPa": 19.0, "shear_modulus_GPa": 11.7, "young_modulus_GPa": 29.2, "poisson_ratio": 0.24, "elastically_stable": true, "elastic_constants_GPa": {"C11": 37.9, "C12": 9.6, "C13": 10.0, "C33": 35.6, "C44": 8.3, "C66": 17.4, "C16": -0.8}, "density_g_per_cm3": 4.61, "hydrostatic_bulk_modulus_GPa": 19.0, "bulk_modulus_bounds_GPa": [19.0, 19.0], "shear_modulus_bounds_GPa": [11.2, 12.3], "universal_anisotropy_index": 0.46, "bulk_over_shear_modulus": 1.62, "young_moduli_along_x_y_z_GPa": [33.7, 33.7, 31.4], "linear_compressibilities_along_x_y_z_per_TPa": [17.2, 17.2, 18.4], "longitudinal_sound_speed_km_per_s": 2.74, "transverse_sound_speed_km_per_s": 1.6, "mean_sound_speed_km_per_s": 1.77, "debye_temperature_K": 209, "minimum_lattice_thermal_conductivity_W_per_m_K": 0.52}, "structure": {"cell": {"a": 8.15, "c": 5.766}, "sites": [["Na", "1a", 0, 0, 0], ["Na", "1c", 0.5, 0.5, 0], ["I", "2g", 0, 0.5, 0.1059], ["I", "4h", 0.23, 0.2482, 0.613], ["O", "4h", 0.0133, 0.2257, 0.6583], ["O", "4h", 0.0891, 0.7343, 0.1412], ["O", "4h", 0.1675, 0.4472, 0.3017], ["O", "4h", 0.2682, 0.4272, 0.7873]], "relaxed_in": "r²SCAN", "starting_structure": "a calculated one from the Materials Project"}, "ground_state": {"method": "r²SCAN", "program": "dft", "energy_above_hull_meV_per_atom": 0, "magnetic_order": "none"}, "run_times": {"this_property": ["r²SCAN relaxation in a fixed cell for the elastic constants (24 atoms, 48 k-points, 7 steps): 5 s on one H100 GPU.", "r²SCAN relaxation in a fixed cell for the elastic constants, 2 runs (24 atoms, 48 k-points): 68 s (6 steps) and 3.4 min (8 steps) on 4 vCPUs (Intel Xeon).", "r²SCAN relaxation in a fixed cell for the elastic constants, 2 runs (24 atoms, 48 k-points): 44 s (9 steps) and 62 s (8 steps) on 16 vCPUs (AMD EPYC).", "Together these used 46 vCPU-minutes and 5 s of an H100."]}}